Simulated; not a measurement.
{"material": "amorphous Zr₆₂Cu₃₈", "nominal_atomic_percent": {"Cu": 38.0, "Zr": 62.0}, "how_its_cells_were_made": "The learned potential PET-MAD-S 1.6 cooled 6 melts of about 100 atoms (starting temperature 1700 to 1900 K) at 13 to 15 K/ps, with its pressure corrected to DFT's, to 45% of their starting temperature, and then to 300 K in a few ps. VASP, in r²SCAN at one k-point, without spin, then relaxed each glass's atoms and volume at 0 K. So fast a quench leaves more disorder than a real glass has, and the composition may really crystallise or unmix.", "cell": "Number 3 of 6. One cell's values scatter about the glass's.", "atoms_in_the_cell": {"Cu": 38, "Zr": 62}, "structure": {"method": "A learned potential's quench, relaxed in r²SCAN by VASP.", "cubic_cell_side_angstrom": 12.346, "positions_angstrom": {"Cu": [[7.03, 6.46, 5.37], [3.91, 3.37, 10.71], [0.74, 8.29, 11.58], [5.02, 0.04, 2.31], [2.14, 6.64, 6.13], [9.66, 11.56, 6.43], [7.25, 5.59, 11.68], [6.56, 7.64, 0.65], [10.45, 4.39, 4.32], [9.56, 1.46, 7.39], [7.03, 4.29, 1.4], [6.93, 11.61, 0.86], [0.3, 3.18, 3.14], [0.96, 6.63, 1.07], [0.81, 8.57, 2.6], [6.41, 2.93, 11.58], [11.8, 3.21, 12.31], [6.83, 9.73, 11.56], [4.41, 12.18, 6.94], [8.69, 5.01, 9.7], [7.91, 8.31, 3.77], [3.75, 2.21, 6.15], [12.01, 11.04, 5.96], [1.31, 10.46, 4.25], [8.27, 9.44, 6.12], [8.37, 1.2, 12.03], [7.32, 2.32, 6.71], [9.25, 12.17, 9.3], [10.78, 7.79, 2.94], [11.28, 5.11, 1.54], [10.94, 7.74, 0.58], [0.67, 10.19, 8.24], [0.72, 4.81, 9.21], [8.97, 11.06, 11.59], [2.5, 11.94, 8.53], [3.48, 0.7, 10.47], [4.26, 6.01, 5.1], [3.04, 5.93, 2.67]], "Zr": [[12.19, 5.18, 6.61], [8.82, 6.2, 1.87], [9.19, 3.77, 11.97], [3.19, 8.06, 0.72], [9.56, 12.1, 1.89], [8.02, 2.31, 9.36], [6.57, 12.32, 10.55], [4.83, 5.16, 0.31], [5.75, 8.97, 5.6], [11.72, 2.3, 5.7], [10.93, 0.68, 11.39], [9.0, 1.28, 4.64], [11.86, 10.3, 1.02], [1.44, 2.42, 7.78], [2.49, 10.97, 1.95], [4.12, 1.76, 0.5], [1.83, 0.21, 5.94], [1.36, 2.48, 10.68], [7.72, 4.09, 4.01], [5.79, 4.37, 6.49], [5.89, 4.86, 9.45], [10.23, 10.06, 4.1], [5.75, 6.73, 2.99], [2.53, 1.57, 3.27], [0.93, 7.49, 8.57], [5.02, 10.33, 8.78], [2.74, 9.65, 6.72], [4.21, 11.23, 4.55], [7.49, 7.09, 7.98], [5.79, 1.55, 4.67], [2.65, 5.9, 10.84], [8.05, 9.82, 9.1], [1.92, 4.01, 1.11], [8.85, 7.56, 11.1], [12.07, 0.21, 3.48], [1.23, 11.37, 10.89], [4.93, 1.92, 8.58], [5.36, 7.67, 10.64], [7.35, 11.22, 3.96], [2.74, 9.04, 9.91], [8.61, 9.36, 1.32], [2.25, 4.02, 5.11], [1.04, 0.95, 0.83], [11.73, 0.12, 8.27], [4.34, 7.23, 7.69], [10.57, 9.21, 7.49], [7.21, 1.75, 2.0], [11.78, 5.78, 11.34], [9.68, 6.91, 5.31], [11.05, 9.78, 10.36], [4.71, 3.83, 3.11], [3.11, 8.27, 4.0], [7.12, 12.01, 7.1], [4.3, 10.91, 11.87], [9.1, 4.28, 6.9], [0.14, 8.31, 5.45], [10.9, 3.16, 9.21], [10.24, 2.69, 2.22], [0.33, 5.93, 3.62], [3.2, 4.54, 8.06], [10.5, 6.46, 8.59], [5.38, 9.64, 2.18]]}}, "density": {"method": "The volume that VASP's r²SCAN gave after the learned potential's quench.", "known_error": "Against 31 measured amorphous metals it was 3% high on average, and its root-mean-square error in a change was 9%.", "g_per_cm3": 7.12}, "resistivity": {"method": "Calculated by the Kubo–Greenwood formula, in r²SCAN without spin, by our plane-wave PAW DFT code, at 500 eV on a shifted 3×3×3 mesh. The formula's delta function is broadened to a half-width of 0.1 eV at 1/e of its height. The conductivity is averaged over the axes. The structure is VASP's relaxed one, with no thermal motion, so the temperature enters only by the Fermi function. Spin–orbit coupling, localisation beyond the cell, and a real sample's impurities, voids and surfaces are left out.", "known_error": "It narrowly missed our bar on 93 measured amorphous metals with under 40% of Mn, Fe and Co. It was about 10% low on average, and the root-mean-square error of the logarithm was 26% (32% among films), against 53% for one constant. By a split made afterwards, the 71 that are based on transition metals give 21% against 28%, with 83% of clearly different pairs in the right order, where our bar is 85%. All ten that measure over 300 µΩ cm came out at 0.4 to 0.7 of that. Only one of the 93 held nitrogen, and none was a boride or phosphide of an early transition metal.", "at_300_k_microohm_cm": 164.0, "at_other_broadenings_microohm_cm": {"0.05 eV": 170.0, "0.2 eV": 156.0, "0.4 eV": 155.0}, "notes_on_the_results": {"cautions": ["Among the checked alloys that were calculated at 100 to 200 µΩ cm, one constant did as well as this method (22%), so a small difference from another such alloy may not be real."]}}, "density_of_states": {"method": "Our sums over the same levels, in r²SCAN without spin, by our plane-wave PAW DFT code, each broadened by exp(−x²/s²) with s = 0.15 eV, and counting both spins.", "known_error": "It wasn't checked against measurements. A measured Sommerfeld coefficient is larger than the bare one, by the electrons' coupling to vibrations and spins.", "at_the_fermi_level_per_ev_and_atom": 0.92}, "run_times": ["r²SCAN ground state and Kubo–Greenwood sums in our DFT code (100 atoms): 375 s on 16 vCPUs (AMD EPYC)."]}